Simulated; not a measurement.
{"formula": "SrCrO4", "space_group": "P2_1/c", "property": "a calculation that gave no result", "of": {"calculation": "a search for hops in a learned potential", "settings": {"ion": "O", "by": "interstitial"}}, "method": {"name": "a search for hops in a learned potential, for the crystal as relaxed in r²SCAN", "program": "UPET 0.3.1, and the DFT code"}, "notes": ["The remaining notes are on the crystal's structure and ground state.", "In a chromate or an alkali metal's vanadate, the gap in r²SCAN can be too wide, as four were by 15 to 23% in our tests."], "structure": {"cell": {"a": 6.734, "b": 7.392, "c": 8.595, "beta": 126.57}, "sites": [["Sr", "4e", 0.1709, 0.1578, 0.2731], ["Cr", "4e", 0.3119, 0.6652, 0.1971], ["O", "4e", 0.1199, 0.6618, 0.6197], ["O", "4e", 0.2003, 0.5046, 0.2568], ["O", "4e", 0.33, 0.6019, 0.0238], ["O", "4e", 0.4071, 0.2202, 0.1217]], "relaxed_in": "r²SCAN", "starting_structure": "a measured one from the Crystallography Open Database"}, "ground_state": {"method": "r²SCAN", "program": "dft", "energy_above_hull_meV_per_atom": 0, "magnetic_order": "none"}, "notes_on_the_results": {"notes": ["No barrier is given for interstitial O, since the search in the learned potential failed to reach the saddle of a hop that may decide the barrier, and a second search, in PET-OMat, gave no sound path either. So DFT had no sound path to calculate. The search ran in the learned potential PET-MAD, in a supercell of 48 atoms that repeats every 8.6 Å, with the crystal's lattice held. The interstitial and its saddles were then relaxed again in a cell of 288 atoms (17.1 Å), whose energies are given. The potential has no notion of charge. The interstitial can rest in several forms. Form A is at (0.65, 0.01, 0.14), with 1 Cr at 1.79 Å and 1 O at 1.47 Å. Form B, which is 0.01 eV higher, is at (0.72, 0.27, 0.01), with 1 Cr at 1.83 Å and 1 O at 1.46 Å. Form C, which is 0.04 eV higher, is at (0.75, 0.09, 0.13), with 1 Cr at 1.90 Å and 1 O at 1.46 Å. Form D, which is 0.07 eV higher, is at (0.25, 0.90, 0.11), with 1 Cr at 1.90 Å and 1 O at 1.47 Å. Form E, which is 0.07 eV higher, is at (0.17, 0.83, 0.04), with 1 Cr at 1.80 Å and 1 O at 1.46 Å. Form F, which is 0.12 eV higher, is at (0.42, 0.10, 0.07), with 1 Cr at 1.80 Å and 1 O at 1.47 Å. Form G, which is 0.25 eV higher, is at (0.86, 0.42, 0.06), with 1 Cr at 1.96 Å and 1 O at 1.46 Å. Energies are counted from the interstitial's lowest form. The interstitial's lowest hops are one from form B to form G, in which 2 atoms move together, by 1.07 and 1.00 Å, with its saddle at 0.27 eV; one from form F to form G, in which 2 atoms move together, by 3.14 and 1.07 Å, at 0.49 eV; one from form D to form E, in which 2 atoms move together, by 2.91 and 1.01 Å, at 0.87 eV; one from form B to form D, in which 2 atoms move together, by 2.71 and 1.01 Å, at 1.24 eV; one from form B to form B, in which 2 atoms move, but not in step, by 2.71 and 2.13 Å, at 1.60 eV. Of 80 candidate hops, 8 were followed to a saddle. As the potential relaxes them, without DFT, the hops that it followed to a saddle cross the crystal along c at 1.60 eV, which is at best an upper limit. That figure doesn't count as a value. Halfway along, and roughly relaxed by the potential in the smaller cell, 4 hops whose saddles weren't reached lie at 0.05 eV (though its saddle is probably over 0.13), 0.25 eV, 0.38 eV and 0.41 eV. The search broke down there, so that is no result. 3 of their bands had their highest images at 7.39 eV, 3.00 eV and 7.27 eV when given up, which is no result either. The search was then repeated with PET-OMat as the potential. As the potential relaxes them, without DFT, the hops that it followed to a saddle cross the crystal along c at 1.17 eV, which is at best an upper limit. That figure doesn't count as a value. Halfway along, and roughly relaxed by the potential in the smaller cell, 2 hops whose saddles weren't reached lie at 0.25 eV and 0.65 eV. The search broke down there, so that is no result. One of their bands had its highest image at 2.07 eV when given up, which is no result either. Every barrier, place, length and energy here, but the perfect crystal's, comes from structures that the learned potential relaxed and DFT didn't. Fixed settings of the search for hops, unless a run says otherwise: BFGS relaxes the defect's forms to 0.015 eV/Å or for 150 steps, whichever comes first. Each hop is first relaxed halfway along, in up to 5 of the roomiest ways past the atoms in between. Only hops that may bear on a barrier, and a few more, get a band, by one of those ways. Another way gets one only if its middle lies below that band's top, so a lower way can be missed. A band starts with 5 to 9 images between its ends, and has springs of 1 eV/Å² and the improved tangent. FIRE moves it to 0.3 eV/Å or for 25 steps, and then, with its top image climbing and looser limits for the others, to 0.04 eV/Å or for 80 steps. A band that passes a resting place is split there. A top image that hasn't settled is then moved on its own, by BFGS. A hop is given up if its ends relax to other places, if over 0.12 eV/Å is left on its top image, or if an atom jumps over 2.2 Å between images. In a larger cell BFGS relaxes each form and saddle to 0.01 eV/Å or for 110 steps, with a saddle kept from moving along its unstable mode, or along its band if none is found. It counts as lost there if its fastest atom's distance to one of its 4 nearest neighbours changes by over 0.3 Å. Any band still running 120 minutes into the search is stopped, and so is any relaxation at 180 minutes. Fixed settings of the denser bands in PET-MAD: up to 12 hops that still have no saddle, and may decide the easiest path or the barrier that was asked for, get such bands from two starts, and keep the lower. Those have 7 to 35 images between their ends, whatever number the run has set, and springs of 5 eV/Å². FIRE moves them whole for up to 250 steps, and only then do their top images climb, by BFGS. They are given up 220 minutes into the search, and in this potential the search's other two limits on time are 180 minutes longer than usual. Within one search, any second potential only recalculates the energies, with no atom moved, and its figures aren't given here."]}, "run_times": {"this_calculation": ["The learned potential PET-MAD, relaxations and nudged elastic bands for an interstitial's hops, then single points of the smaller cell in PET-OMat (49 atoms, at least 8 paths, minima and saddles relaxed again with 289 atoms): 3.9 h on 16 vCPUs (AMD EPYC).", "The learned potential PET-OMat, relaxations and nudged elastic bands for an interstitial's hops, then single points of the smaller cell in PET-MAD (49 atoms, at least 36 paths, minima and saddles relaxed again with 289 atoms): 3.7 h on 16 vCPUs (AMD EPYC).", "Together these used 121 vCPU-hours."]}}